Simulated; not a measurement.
{"formula": "C5H7CdCl2NO2", "space_group": "P2_12_12_1", "property": "spin–orbit splittings at the band edges", "method": {"name": "r²SCAN with spin–orbit coupling", "program": "dft", "known_error": "In our tests on 11 semiconductors with no atom heavier than tellurium, r²SCAN's split-off energies were typically 5% under the measured ones (in Carrier and Wei, arXiv:cond-mat/0403409), while its gaps are usually too narrow, and its spin splittings have had only one test against measurement (Sakano et al., arXiv:1205.3005)."}, "notes": ["The bands, and so the gap, were made self-consistent with spin–orbit coupling, with no atom moved.", "Coordinates of k are in the reciprocal axes of the conventional cell.", "The remaining notes are on the crystal's structure and ground state.", "The gap in r²SCAN+rVV10 is typically 20 to 30% too narrow, by our tests."], "values": {"r²SCAN_gap_without_the_coupling_eV": 3.72, "r²SCAN_gap_with_the_coupling_eV": 3.72, "valence_top_at": "zone-boundary point k = (0.5, 0, 0)", "conduction_bottom_at": "near k = (0.25, 0, 0)", "valence_spin_splitting_meV": 0, "conduction_spin_splitting_meV": 0}, "structure": {"cell": {"a": 6.221, "b": 7.365, "c": 19.024}, "sites": [["N", "4a", 0.131, 0.0876, 0.3653], ["H", "4a", 0.0012, 0.715, 0.4547], ["H", "4a", 0.0362, 0.5588, 0.2583], ["H", "4a", 0.0622, 0.8274, 0.3325], ["H", "4a", 0.0523, 0.9313, 0.5555], ["H", "4a", 0.1328, 0.3831, 0.2923], ["H", "4a", 0.1523, 0.2519, 0.5286], ["H", "4a", 0.2021, 0.3438, 0.4018], ["Cd", "4a", 0.006, 0.4241, 0.7501], ["C", "4a", 0.0462, 0.8552, 0.4462], ["C", "4a", 0.0769, 0.9137, 0.378], ["C", "4a", 0.0731, 0.9755, 0.5016], ["C", "4a", 0.1298, 0.1542, 0.4867], ["C", "4a", 0.158, 0.2083, 0.4181], ["O", "4a", 0.1493, 0.5157, 0.2904], ["O", "4a", 0.1618, 0.1416, 0.2992], ["Cl", "4a", 0.0685, 0.6771, 0.6561], ["Cl", "4a", 0.1598, 0.1721, 0.6692]], "relaxed_in": "r²SCAN+rVV10", "starting_structure": "a measured one from the Crystallography Open Database"}, "ground_state": {"method": "r²SCAN+rVV10", "program": "dft", "energy_above_hull_meV_per_atom": 251, "magnetic_order": "none"}, "notes_on_the_results": {"notes": ["Without the coupling, neither edge is a threefold level that lies clear of the other bands, so no split-off energy is given.", "Spins at the valence edge: the band's two branches lie within 1 meV of each other. At the zone-boundary point k = (0.5, 0, 0) the level is fourfold, or nearly, so no one linear coefficient describes it.", "Spins at the conduction edge: the band's two branches lie within 1 meV of each other. The edge is a valley away from the k-points at which time reversal makes them meet, so it has no linear coefficient."]}, "run_times": {"this_property": ["r²SCAN single point, 2 runs (72 atoms): 12 s (12 k-points) and 26 s (50 k-points) on 16 vCPUs (AMD EPYC).", "r²SCAN single point with band energies, 2 runs (72 atoms, 12 k-points): 22 s (bands at 13 k-points) and 29 s (bands at 33 k-points) on 16 vCPUs (AMD EPYC).", "r²SCAN+SOC single point with band energies (72 atoms, 12 k-points, with a search for the band edges over many further k-points): 5.3 min on 16 vCPUs (AMD EPYC).", "Together these used 1.8 vCPU-hours."]}}